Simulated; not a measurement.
{"formula": "La8As3Te4Se", "space_group": "R-3m", "property": "Bader charges", "method": {"name": "r²SCAN+rVV10, with Bader's analysis of the density", "program": "our DFT code", "known_error": "In our tests on over 100 crystals, our DFT code's and VASP's mean charges of an element differed by 0.01 e in the median, and by about 0.3 e at most, in perchlorates, where our DFT code's match a calculation with all the electrons."}, "notes": ["A Bader charge is not an oxidation state: in a salt it's usually smaller, and in an alloy it also counts how the atoms share the space.", "Our own script averages the atoms' charges, and gives any maximum of the density on a bond between two like atoms of a non-metal or metalloid to those atoms.", "Electrons between the atoms, as in an electride, count as an atom's unless the density has a maximum there.", "The values leave out spin–orbit coupling."], "values": {"mean_charges_e": {"La": 1.56, "As": -1.84, "Te": -1.37, "Se": -1.51}, "mean_basin_volumes_Å3": {"La": 24.0, "As": 35.5, "Te": 42.5, "Se": 33.8}}, "structure": {"cell": {"a": 8.832, "c": 22.291}, "sites": [["La", "6c", 0, 0, 0.2408], ["La", "18h", 0.1646, 0.8354, 0.0923], ["As", "9d", 0.5, 0, 0.5], ["Te", "3a", 0, 0, 0], ["Te", "9e", 0.5, 0, 0], ["Se", "3b", 0, 0, 0.5]], "relaxed_in": "r²SCAN+rVV10", "starting_structure": "a calculated one from the Alexandria database"}, "ground_state": {"method": "r²SCAN+rVV10", "program": "our DFT code", "energy_above_hull_meV_per_atom": 0, "magnetic_order": "none"}, "run_times": {"this_property": ["Our DFT code, r²SCAN+rVV10 single point with Bader charges (16 atoms, 432 k-points): 39 s on 16 vCPUs (AMD EPYC)."]}}